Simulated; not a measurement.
{"formula": "CsKCd2BiSb", "space_group": "P3m1", "property": "band gap", "method": {"name": "HSE06, without phonons or spin–orbit coupling, but for the values that name the coupling", "program": "dft", "known_error": "In our tests HSE06 closed several narrow gaps, of up to 0.3 eV, and an optical one of 0.75 eV. A zero can also be false where the real crystal has a lower symmetry."}, "notes": ["The change that spin–orbit coupling makes to the gap is from HSE06 made self-consistent with it.", "A gap that the coupling opens usually lies between inverted bands.", "The remaining notes are on the crystal's structure and ground state.", "The ground state's two gaps alone don't show whether spin–orbit coupling has inverted the bands."], "caution": "The crystal's structure or ground state is in some doubt; see the notes after the results.", "values": {"band_gap_eV": 0.0, "band_gap_with_spin_orbit_eV": 0.34}, "structure": {"cell": {"a": 4.899, "c": 10.833}, "sites": [["Cs", "1a", 0, 0, 0], ["K", "1a", 0, 0, 0.4946], ["Cd", "1b", "1/3", "2/3", 0.2743], ["Cd", "1c", "2/3", "1/3", 0.7122], ["Bi", "1b", "1/3", "2/3", 0.7346], ["Sb", "1c", "2/3", "1/3", 0.2664]], "relaxed_in": "r²SCAN+rVV10", "starting_structure": "a calculated one from the Open Quantum Materials Database"}, "ground_state": {"method": "r²SCAN+rVV10", "program": "dft", "energy_above_hull_meV_per_atom": 33, "band_gap_eV": 0.0, "band_gap_with_spin_orbit_eV": 0.17, "magnetic_order": "none"}, "notes_on_the_results": {"notes": ["The bands touch, cross or nearly do, so any gap is under 0.05 eV.", "The band edges aren't followed once the gap has closed, so how far the bands overlap or have crossed is unknown.", "The remaining notes are on the crystal's structure and ground state.", "The ground state's bands, in r²SCAN+rVV10, touch or overlap only slightly, and that functional can close a real gap."]}, "run_times": {"this_property": ["HSE06 single point with band energies (6 atoms, 72 k-points, bands at 3 k-points): 42 s on 16 vCPUs (Intel Xeon).", "HSE06+SOC single point with band energies, 2 runs (6 atoms, 72 k-points): 6.5 min (bands at 1 k-point) and 9.7 min (bands at 3 k-points) on 16 vCPUs (Intel Xeon).", "Together these used 4.5 vCPU-hours."]}}